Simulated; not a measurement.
{"formula": "Ca2W3O8", "space_group": "Cm", "property": "surface energy and band edges", "of": {"face": "(2 2 -3)", "terminations": ["Ca2WO4 (out of Ca2W3O8), with Ca2W3O8 at 1.42 Å beneath it as cut", "W2O4 (out of Ca2W3O8), with Ca2W3O8 at 1.41 Å beneath it as cut"]}, "method": {"name": "r²SCAN+U (U = 3 eV on W) on a slab, with HSE06 for the band edges that are marked so", "program": "dft", "known_error": "In our tests on ten faces, ionisation energies were on average 0.4 eV off in HSE06 and 0.8 in r²SCAN, and up to 1.1 and 1.7 too low (MgO), and seven faces' affinities 0.3 and 0.4 eV off on average, and up to 0.9 and 1.2; the surface energy is untested. No slab in those tests had a U."}, "notes": ["The band edges are the crystal's own, and leave out the face's states in the gap, which either side may hold.", "The cut isn't flat, but goes round some atoms.", "The slab's two sides differ, so its energy and stress are their means, and any pair of numbers is in the order of the terminations.", "With a U, the d or f electrons at a face may have several states, and no other was sought.", "The slab is bare and stoichiometric. A learned potential (PET-OMat) chose its cut and starting positions, from which r²SCAN+U relaxed it, with its middle held. A reconstruction may have been missed.", "The values leave out spin–orbit coupling.", "The remaining notes are on the crystal's structure and ground state.", "A U works against bonds between atoms of Mo or W, and favours moments in their place. There are such bonds in this crystal, whose energy above the hull may therefore be much too high, unless the competing phases have them too.", "In our tests on oxides, the gap in r²SCAN with a U missed measured ones by 0.5 eV on average, and was about as often too wide as too narrow."], "caution": "Some of these results are doubtful; see the notes after them.", "structure": {"cell": {"a": 11.528, "b": 5.834, "c": 5.065, "beta": 105.64}, "sites": [["Ca", "2a", 0, 0, 0], ["Ca", "2a", 0.4416, 0, 0.3269], ["W", "2a", 0.714, 0, 0.0996], ["W", "4b", 0.2142, 0.2694, 0.6687], ["O", "2a", 0.1162, 0, 0.7185], ["O", "2a", 0.3082, 0, 0.5777], ["O", "2a", 0.5797, 0, 0.7378], ["O", "2a", 0.8195, 0, 0.5308], ["O", "4b", 0.117, 0.2771, 0.2647], ["O", "4b", 0.3333, 0.2698, 0.0352]], "relaxed_in": "r²SCAN+U (U = 3 eV on W)", "starting_structure": "a calculated one from the Open Quantum Materials Database", "slab": {"atoms": 156, "thickness_A": 17.5, "surface_cell": {"a": 6.46, "b": 17.57, "gamma": 98.5}}}, "values": {"mean_surface_energy_J_per_m2": 1.52, "ionisation_energy_eV": [3.92, 5.18], "electron_affinity_eV": [2.15, 3.41], "ionisation_energy_hse06_eV": [4.12, 5.42], "electron_affinity_hse06_eV": [2.14, 3.44], "filled_surface_states_above_valence_top_eV": 0.4, "mean_tensile_surface_stress_averaged_over_directions_N_per_m": -0.5, "outer_atoms_move_out_from_slab_middle_A": [{"O": {"least": -0.21, "greatest": 0.23}, "Ca": {"least": -0.33, "greatest": -0.16}, "W": -0.26}, {"O": {"least": -0.44, "greatest": 0.2}, "W": {"least": -0.5, "greatest": -0.12}}]}, "ground_state": {"method": "r²SCAN+U", "program": "dft", "energy_above_hull_meV_per_atom": 170, "magnetic_order": "none"}, "notes_on_the_results": {"notes": ["Those differ slightly, which adds to the error of any difference between the runs, and can by itself fail a check.", "The surface stress isn't converged with thickness: a thinner slab gives -0.2 N/m.", "The cut breaks 9.8 W–O (1.99 to 2.19 Å), 8.9 Ca–O (2.20 to 2.70 Å) and 3.6 W–W (2.56 to 2.69 Å) bonds per nm², for the two new faces together.", "Another cut of this face gives 1.51 J/m², as the mean of its two sides.", "The remaining notes are on the crystal's structure and ground state.", "The lowest calculated mixture of competing phases rests on the fitted energy of W, with which that metal's compounds are usually off by 0.1 eV for each of its atoms, and seldom by over 0.3. Alloys and other metal-rich compounds of W are left out in r²SCAN+U, and one of them might lower the mixture."]}, "run_times": {"this_property": ["The learned potential PET-OMat, first guess at the structure, which DFT may not use (13 atoms): 9 s on 4 vCPUs (AMD EPYC).", "The learned potential PET-OMat, screening and relaxations of candidate slabs, 6 runs (at most 128 atoms): from 84 s (1 face) to 14 min (16 faces) on 16 vCPUs, summing to 30 min.", "r²SCAN+U single point, 21 runs: from 8 s (26 atoms, 42 k-points) to 8.2 min (117 atoms, 40 k-points, cell with vacuum) on 16 vCPUs, summing to 51 min.", "r²SCAN+U single point, 5 runs (13 atoms): from 11 s (96 k-points) to 25 s (136 k-points) on 4 vCPUs (AMD EPYC), summing to 80 s.", "r²SCAN+U single point (117 atoms, 40 k-points, cell with vacuum): 27 min on 32 vCPUs (AMD EPYC).", "r²SCAN+U relaxation in a fixed cell, 4 runs (3 k-points, cell with vacuum): from 2.1 min (104 atoms, 11 steps) to 3.6 min (156 atoms, 11 steps) on 16 vCPUs (AMD EPYC), summing to 13 min.", "r²SCAN+U single point with band energies, 2 runs (156 atoms, 8 k-points, bands at 17 k-points, cell with vacuum): 6.4 to 7.2 min each on 16 vCPUs (AMD EPYC).", "r²SCAN+U single point with band energies, 2 runs (13 atoms, bands at 1 k-point): 7 s (48 k-points) and 8 s (60 k-points) on 4 vCPUs (AMD EPYC).", "HSE06 single point with band energies (13 atoms, 60 k-points, bands at 5 k-points): 21 s on 16 vCPUs (AMD EPYC).", "HSE06 single point, 2 runs (104 atoms, 2 k-points, cell with vacuum): 1.9 to 2.3 min each on 16 vCPUs (AMD EPYC).", "Together these used 44 vCPU-hours.", "These runs were for 8 cuts of its faces together."]}}